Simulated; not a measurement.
{"formula": "LaAg2BiS4", "space_group": "P2/m", "property": "band gap under pressure", "method": {"name": "r²SCAN, from cells of slightly less and more volume with the shape and atoms relaxed, at 0 K", "program": "dft", "known_error": "In our tests of r²SCAN on nine mostly stiff crystals without moments, the gap's dE/d ln V was on average 1.0 eV from the measured one and its dE/dP 7 meV per GPa, though a soft crystal's error per GPa can be many times that."}, "notes": ["The slopes leave out spin–orbit coupling, which can change them.", "The remaining notes are on the crystal's structure and ground state.", "r²SCAN puts Cu's and Ag's filled d levels too high, so such a compound's gap is typically 0.6 to 1.1 eV too narrow, and can close.", "With spin–orbit coupling a gap in r²SCAN is usually too narrow, so it needn't be nearer the real one than the gap without."], "caution": "Some of these results are doubtful; see the notes after them.", "structure": {"cell": {"a": 6.639, "b": 4.141, "c": 7.183, "beta": 112.1}, "sites": [["Ag", "1a", 0, 0, 0], ["Ag", "1f", 0, 0.5, 0.5], ["La", "1e", 0.5, 0.5, 0], ["Bi", "1g", 0.5, 0, 0.5], ["S", "2m", 0.2467, 0, 0.7399], ["S", "2n", 0.2418, 0.5, 0.2483]], "relaxed_in": "r²SCAN", "starting_structure": "a calculated one from the Alexandria database"}, "values": {"gap_slope_with_pressure_meV_per_GPa": -54.0, "gap_slope_with_log_volume_eV": 3.28, "least_direct_gap_slope_with_log_volume_eV": 0.74, "hydrostatic_bulk_modulus_GPa": 60.7}, "ground_state": {"method": "r²SCAN", "program": "dft", "energy_above_hull_meV_per_atom": 59, "band_gap_eV": 0.95, "band_gap_with_spin_orbit_eV": 0.74, "magnetic_order": "none"}, "notes_on_the_results": {"notes": ["With 2% less and more volume (steps of 0.02 in ln V), and the shape and atoms relaxed, the pressure changes by +1.28 and −1.14 GPa, which is a bulk modulus of 60.7 GPa. Each 1% of volume changes a by 0.65%, b by 0.14% and c by 0.25%, and the angles too.", "The r²SCAN gap changes by −66 meV when squeezed and by +65 meV when stretched, so dE/d ln V is 3.28 eV and dE/dP is −54.0 meV per GPa.", "The least direct gap changes by −14 meV when squeezed and by +16 meV when stretched, so its dE/d ln V is 0.74 eV and its dE/dP is −12.2 meV per GPa.", "A slope of under 1 eV in the volume is within the method's error, so even its sign is unsure."]}, "run_times": {"this_property": ["r²SCAN relaxation in a fixed cell, 9 runs (8 atoms, 210 k-points): from 8 s (1 step) to 18 s (3 steps) on 16 vCPUs (AMD EPYC), summing to 1.8 min.", "r²SCAN single point with band energies, 3 runs (8 atoms, bands at 57 k-points): from 8 s (54 k-points) to 11 s (48 k-points) on 4 vCPUs (AMD EPYC), summing to 28 s.", "Together these used 30 vCPU-minutes."]}}